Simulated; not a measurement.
{"formula": "RbFe2PdCl8", "space_group": "C2/m", "property": "relaxed structure and formation energy", "method": {"name": "r²SCAN+U+rVV10 (U = 2.5 eV on Fe)", "program": "dft", "known_error": "On oxides and halides with a U in our tests, it missed measured formation enthalpies by 0.03 eV per atom and volumes by 2% on average. Its competing phases and elements may have used any of our builds. Put on one zero, their energies agreed within 0.13 meV per atom in nine of ten, but about one magnetic run in fifty ended in another state."}, "notes": ["A learned potential took the relaxation's first steps, and DFT finished it. No distortion of lower symmetry was looked for, except any that an order of spins or orbitals brings, so the crystal may be unstable against one.", "The hull is built from a list of measured and predicted phases of these elements, in the same method. Most of those were relaxed by a learned potential and then loosely by DFT, which in a few left the potential's cell as it was.", "The energies of the metals with a U, and of O₂, F₂ and Cl₂, each have a shift that is fitted to measured formation enthalpies.", "A label such as Cl1 counts that element's sites, in the structure's order.", "Our list of phases has no other structure of this formula, so none was compared.", "Its gap is called direct or indirect in the zone of the magnetic cell, which is twice as large as the crystal's primitive cell and folds its bands.", "r²SCAN+U+rVV10 can choose the wrong magnetic order, or give one to a crystal that really has none."], "caution": "Some of these results are doubtful; see the notes after them.", "structure": {"cell": {"a": 12.635, "b": 6.676, "c": 8.298, "beta": 111.76}, "sites": [["Rb", "2a", 0, 0, 0], ["Fe", "4i", 0.1933, 0, 0.6621], ["Pd", "2d", 0, 0.5, 0.5], ["Cl", "4i", 0.1883, 0, 0.3957], ["Cl", "4i", 0.368, 0, 0.8532], ["Cl", "8j", 0.0967, 0.2551, 0.7197]], "relaxed_in": "r²SCAN+U+rVV10 (U = 2.5 eV on Fe)", "before_relaxation": {"source": "a calculated one from the Alexandria database", "space_group": "C2/m", "cell": {"a": 13.855, "b": 6.759, "c": 8.81, "beta": 116.47}, "sites": [["Rb", "2a", 0, 0, 0], ["Fe", "4i", 0.1895, 0, 0.6613], ["Pd", "2d", 0, 0.5, 0.5], ["Cl", "4i", 0.177, 0, 0.4043], ["Cl", "4i", 0.3564, 0, 0.86], ["Cl", "8j", 0.1023, 0.257, 0.7079]]}}, "values": {"formation_energy_eV_per_atom": -1.121, "energy_above_hull_meV_per_atom": 101, "band_gap_eV": 0.8, "gap_is_direct": false, "least_direct_gap_eV": 0.82, "density_g_per_cm3": 3.0, "volume_Å3_per_atom": 27.09, "magnetic_order": "antiferromagnetic", "kind_of_order_is_decided_in_this_method": true, "net_moment_μB_per_formula_unit": 0.0, "dimensions_of_bonding": 3, "is_polar": false, "nearest_neighbours_Å": {"Fe–Cl": 2.19, "Pd–Cl": 2.42, "Rb–Cl": 3.26}, "neighbours": {"Rb": "10 Cl (2 at 3.26, 4 at 3.45 and 4 at 3.73 Å)", "Fe": "4 Cl (2 at 2.19 and 2 at 2.25 Å) [FeCl₄ tetrahedron, angles 99 to 114°]", "Pd": "4 Cl at 2.42 Å [PdCl₄ square, angles 85 to 95°]", "Cl1": "1 Fe at 2.19 Å and 1 Rb at 3.26 Å", "Cl2": "1 Fe at 2.19 Å and 2 Rb at 3.73 Å", "Cl3": "1 Fe at 2.25 Å, 1 Pd at 2.42 Å (Fe–Cl–Pd 121°) and 1 Rb at 3.45 Å"}, "lowest_mixture_of_other_formulas": [{"formula": "FeCl2", "space_group": "C2/m", "share_of_atoms": 0.5, "formation_energy_eV_per_atom": -1.217, "structure_is_from": "the Materials Project"}, {"formula": "Rb2PdCl6", "space_group": "Fm-3m", "share_of_atoms": 0.375, "formation_energy_eV_per_atom": -1.424, "structure_is_from": "the Materials Project"}, {"formula": "PdCl2", "space_group": "P2_1/c", "share_of_atoms": 0.125, "formation_energy_eV_per_atom": -0.637, "structure_is_from": "the Materials Project"}], "energy_above_that_mixture_meV_per_atom": 101}, "notes_on_the_results": {"notes": ["Through its 4 Cl, Fe shares corners with 2 Pd. Through its 4 Cl, Pd shares corners with 4 Fe. That count leaves out Rb.", "The formation energy is relative to bcc Rb, Fe's fitted energy, fcc Pd (ferromagnetic in r²SCAN+rVV10, unlike the real metal; the moments lower that metal by about 10 meV per Pd atom) and Cl₂'s fitted energy.", "Occupations of the d shells' natural orbitals, out of 1 for each spin, with U = 2.5 eV on Fe: Fe, majority 1.00 × 3, 0.99 × 2 and minority 0.28, 0.26, 0.22, 0.14, 0.12.", "The crystal has moments on Pd, which has no U, and in our tests on such compounds the gap in r²SCAN+U+rVV10 was typically a third of HSE06's."]}, "run_times": {"relaxation_and_ground_state": ["The learned potential PET-OMat, first guess at the structure, which DFT may not use (12 atoms): 7 s on 4 vCPUs (AMD EPYC).", "r²SCAN+U+rVV10 single point, 2 runs (12 atoms, spin-polarised): 45 s (45 k-points, light settings) and 2.0 min (30 k-points) on 4 vCPUs (Intel Xeon).", "r²SCAN+U+rVV10 single point, 3 runs (12 atoms, spin-polarised, light settings): from 14 s to 39 s (both of those: 72 k-points) on 16 vCPUs, summing to 75 s.", "r²SCAN+U+rVV10 relaxation, 5 runs (spin-polarised): from 12 s (12 atoms, 135 k-points, 2 steps) to 62 s (24 atoms, 72 k-points, 3 steps) on 16 vCPUs, summing to 2.3 min.", "r²SCAN+U+rVV10 single point, 27 runs (spin-polarised): from 7 s (12 atoms, 48 k-points, light settings) to 50 s (24 atoms, 36 k-points, light settings) on 16 vCPUs, summing to 8.5 min.", "r²SCAN+U+rVV10 single point, 5 runs (12 atoms): from 17 s (45 k-points, light settings) to 42 s (45 k-points, spin-polarised, light settings) on 4 vCPUs (Intel Xeon), summing to 2.2 min.", "r²SCAN+U+rVV10 single point with band energies, 3 runs (24 atoms, 72 k-points, spin-polarised): from 38 s (bands at 15 k-points) to 89 s (bands at 78 k-points) on 16 vCPUs (Intel Xeon), summing to 3.4 min.", "Together these used 4.5 vCPU-hours."]}}